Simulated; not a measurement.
{"formula": "Hf4AlSnC2", "space_group": "P-6m2", "property": "Bader charges", "method": {"name": "r²SCAN, with Bader's analysis of the density", "program": "our DFT code", "known_error": "In our tests on over 100 crystals, our DFT code's and VASP's mean charges of an element differed by 0.01 e in the median, and by about 0.3 e at most, in perchlorates, where our DFT code's match a calculation with all the electrons."}, "notes": ["Sites are numbered by element in the order of the structure's list, and are given only where an element's atoms differ by 0.05 e or more.", "A Bader charge is not an oxidation state: in a salt it's usually smaller, and in an alloy it also counts how the atoms share the space.", "Our own script averages the atoms' charges, and gives any maximum of the density on a bond between two like atoms of a non-metal or metalloid to those atoms.", "Electrons between the atoms, as in an electride, count as an atom's unless the density has a maximum there.", "The values leave out spin–orbit coupling."], "structure": {"cell": {"a": 3.299, "c": 14.359}, "sites": [["Hf", "2g", 0, 0, 0.3329], ["Hf", "2h", "1/3", "2/3", 0.1608], ["Al", "1a", 0, 0, 0], ["Sn", "1d", "1/3", "2/3", 0.5], ["C", "2i", "2/3", "1/3", 0.2478]], "relaxed_in": "r²SCAN", "starting_structure": "a calculated one from the Open Quantum Materials Database"}, "values": {"mean_charges_e": {"Hf": 1.6, "Al": -0.91, "Sn": -0.97, "C": -2.26}, "charges_of_unlike_sites_e": {"Hf1": 1.64, "Hf2": 1.57}, "mean_basin_volumes_Å3": {"Hf": 14.0, "Al": 24.3, "Sn": 27.1, "C": 14.0}}, "ground_state": {"method": "r²SCAN", "program": "our DFT code", "energy_above_hull_meV_per_atom": 25, "magnetic_order": "none"}, "run_times": {"this_property": ["Our DFT code, r²SCAN single point with Bader charges (8 atoms, 900 k-points): 37 s on 4 vCPUs (AMD EPYC)."]}}